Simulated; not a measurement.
{"formula": "SnO2", "space_group": "P4_2/mnm", "property": "sound speeds, the Debye temperature, and rough estimates of the thermal conductivity", "method": {"name": "Christoffel's equation for sound, starting from the crystal as relaxed in r²SCAN", "program": "VASP 6.6.1", "run_in": "r²SCAN", "by_quantity": ["Debye temperature, longitudinal speed of sound, transverse speed of sound: r²SCAN, from the elastic constants"], "in_general": "The elastic constants, from strained cells in the ground state's own method, give the speeds and the Debye temperature. Cahill's model gives the conductivity of a glass, and Slack's formula a rough one for the crystal, with no scattering calculated and the anharmonicity guessed from Poisson's ratio. In our test on 51 measured crystals, with r²SCAN's elastic constants, Slack's was typically off by a factor of 2.6, either way. The ground state's own program gives the stresses. Our own scripts fit the elastic constants to them, and apply the published formulas."}, "values": {"longitudinal_sound_speed_of_a_polycrystal_in_km/s": 6.99, "shear_sound_speed_of_a_polycrystal_in_km/s": 3.77, "Debye_mean_of_the_sound_speeds_in_km/s": 4.11, "highest_sound_speed_in_any_direction_in_km/s": 7.97, "lowest_sound_speed_in_any_direction_in_km/s": 2.4, "acoustic_impedance_of_a_polycrystal_in_MRayl": 48.2, "Debye_temperature_from_the_elastic_constants_in_K": 533, "least_lattice_thermal_conductivity_at_300_K_by_Cahill's_model_in_W/(m_K)": 1.24, "lattice_thermal_conductivity_at_300_K_by_Slack's_formula_in_W/(m_K)": 18.1}, "structure": {"cell": {"a": 4.763, "c": 3.201}, "sites": [["Sn", "2a", 0, 0, 0], ["O", "4f", 0.3059, 0.3059, 0]], "relaxed_in": "r²SCAN", "starting_structure": "a measured one from the Crystallography Open Database"}, "notes_on_the_results": {"notes": ["Sound, from the elastic constants by VASP's r²SCAN: in a polycrystal 6.99 km/s lengthwise and 3.77 in shear, from a bulk modulus of 206 GPa, a shear modulus of 98.2 GPa and a density of 6.89 g/cm³. Its acoustic impedance is 48.2 MRayl.", "The three waves' speeds in km/s are 6.05, 5.45 and 3.80 along a; 7.97, 3.80 and 3.80 along c. Over all directions they range from 2.40 to 7.97.", "Debye temperature: 533 K, from a mean speed of 4.11 km/s, which is over the single crystal's directions and weights the slowest waves most.", "Cahill's model gives 1.24 W/(m K) at 300 K for the conductivity that its lattice would have as a glass, which is roughly the least that it could have.", "Slack's formula gives 18 W/(m K) at 300 K, for 6 atoms in the primitive cell and a Grüneisen parameter of 1.74, which is only guessed from Poisson's ratio, 0.29. No scattering of phonons was calculated."]}, "run_times": {"this_calculation": ["The learned potential PET-OMat, finite-difference Hessian to precondition DFT's relaxation, 4 runs (6 atoms): 11 s each on 4 vCPUs (AMD EPYC), summing to 44 s.", "VASP, r²SCAN relaxation in a fixed cell for the elastic constants, 2 runs (6 atoms, 250 k-points): 2.2 min (4 steps) and 2.4 min (5 steps) on 16 vCPUs (AMD EPYC).", "VASP, r²SCAN relaxation in a fixed cell for the elastic constants, 2 runs (6 atoms, 250 k-points, 2 steps): 1.9 to 2.0 min each on 4 vCPUs (AMD EPYC).", "Together these used 92 vCPU-minutes."]}}